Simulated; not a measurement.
{"what": "The passage of one Zr atom through monolayer InSe with no defect.", "series": ["Metals through monolayer InSe with no defect (the metal changes)", "Zr through openings in monolayer InSe (the opening changes)", "Zr through sheets with no defect (the sheet changes)"], "method": "Plane-wave PAW DFT in our DFT code, with a smooth cutoff about 450 eV, Gaussian smearing of 0.01 eV, a dipole correction and a search for lower electronic states at each minimum and top. Structures, and every value that names no other method, are from r²SCAN+rVV10 on Γ alone, at its own lattice constant. The values of HSE06+rVV10, rev-vdW-DF2, RPBE are single points at those structures, and not their own minima or saddles. HSE06's rVV10 has our DFT code's own fitted damping. RPBE has no dispersion. Each value under energies includes the change that r²SCAN+rVV10 gave on a Γ-centred 3×3 k-mesh. The periodic cell is neutral, with one guest, and the sheet free-standing, with no substrate, metal film or field. Energies are static, with no zero-point or thermal terms, and with collinear spin and no spin–orbit coupling.", "search": "The learned potential PET-MAD-S 1.6 proposed the structures: it dropped the atom on up to ten spots of each face (or of one, where they're alike) and put it at 16 random places in the sheet, all within 2.9 Å of the cell's middle, and relaxed 4 ways through, of which 1 had its minima relaxed in DFT. The minima and tops given here were then relaxed in r²SCAN+rVV10, with every atom free and the cell fixed, the tops by a climbing elastic band. The atom was also dropped on any of the usual sites that those lacked in r²SCAN+rVV10 itself. The path is the lowest over all those hops, which may be joined through copies by symmetry. Hops that looked far lower than the highest weren't climbed. No path was tried on which the atom stays behind in place of one of the sheet's, so a lower route may exist. The landings and the path were chosen on the coarser k-mesh. In choosing the deepest minimum, two more within 0.15 eV of the lowest were also compared on the finer one.", "lab_check": "The barriers are unchecked, as we found no measured one for a metal's passage through a known opening. Against related measurements, mostly on supported sheets or bulk crystals, r²SCAN+rVV10 missed two of our marks. Taking a top under the free atom's energy plus 0.3 eV as passable, it gave 4 of 5 reported outcomes (3 of them inferred with DFT's help), but not the only one that was blocked, Au at bilayer silica. For K on graphene it gave a binding 46% (0.46 eV) stronger, and a height just over 7% lower, than those on graphite, against marks of 25% and 7%. It met our marks on 6 bond lengths in graphene's holes (1.2% off on average; 4 are EXAFS fits of N-doped carbon powders) and on adatoms' sites and magnetism (5 of 6 right, but not Co's site).", "known_errors": "The search can miss a lower path or minimum. A second one, with other random starts and twice the effort, moved 5 of 58 random cases' barriers by over 0.1 eV: one down by 0.4 eV (53%), and four up by 8 to 14%. Another learned potential led DFT to a barrier over 0.1 eV lower in 2 of 27 (by 4 to 5%), and to such a deeper minimum in 1 of 28 (by 7% of its binding). Cells about twice as large moved 10 barriers by 0.05 eV on average (1.5% of their mean, but 45% of the smallest), and their binding energies by up to 7%, though the cases that depend most on the k-mesh weren't among them. In 4 cases VASP, on the same structures, differed by up to 0.02 eV in the barrier (at most 8%) and up to 0.13 eV in the binding energy (29% of that one).", "definitions": "A minimum counts if the guest has pulled none of the sheet's atoms from its place, or else only where no other was found. A landing is the lowest such one that an atom dropped from that side relaxed into, which can lie within the sheet, or at which the proposed paths stopped at over 3.2 Å from the middle on that side, if the way from there has the same top. A barrier is the path's top over that landing, so it leaves out the energy to get away again afterwards. The binding energy is the free atom's and the empty sheet's, less that of the deepest minimum that counts, which needn't lie on the path. A height is over the sheet's middle plane, as that lies about the atom. The solid metal is hcp Zr. An atom is out of its place if it has lost over half of its bonds or, except at a landing, if the guest has taken its site. Such exchanges weren't searched for, and can lie much deeper.", "doubts": ["Some of these results are doubtful; see the notes after them."], "empty_sheet": {"cell": "In32Se32", "unstrained_lattice_constant_A": 4.007, "faces_are_alike": true, "widest_straight_channel_radius_to_the_nuclei_A": 2.31, "cell_moment_muB": {"r²SCAN+rVV10": 0.0, "HSE06+rVV10": 0.0, "rev-vdW-DF2": 0.0, "RPBE": 0.0}, "highest_filled_and_lowest_empty_level_from_the_upper_vacuum_eV": {"r²SCAN+rVV10": [-6.32, -4.19], "HSE06+rVV10": [-6.59, -4.11]}}, "free_atom_moment_muB": {"r²SCAN+rVV10": 4.0, "HSE06+rVV10": 4.0, "rev-vdW-DF2": 2.0, "RPBE": 2.0}, "outcome": "A trap lies on the path, out of which the atom has to climb about 2.3 eV in r²SCAN+rVV10, more than the barrier from above. The highest hop stays outside the sheet, on one face, so the crossing itself is easier than the barrier. A negative barrier means that those single points put the top's structure under the landing's, so that they show no barrier at that structure.", "energies": {"barrier_from_above_eV": {"r²SCAN+rVV10": -0.05, "HSE06+rVV10": -0.05, "rev-vdW-DF2": -0.15, "RPBE": -0.11}, "binding_energy_eV": {"r²SCAN+rVV10": 3.58, "HSE06+rVV10": 3.93, "rev-vdW-DF2": 4.38, "RPBE": 3.37}, "top_over_the_free_atom_eV": {"r²SCAN+rVV10": -1.9, "HSE06+rVV10": -2.01, "rev-vdW-DF2": -2.57, "RPBE": -1.84}, "top_over_the_deepest_minimum_eV": {"r²SCAN+rVV10": 1.68, "HSE06+rVV10": 1.93, "rev-vdW-DF2": 1.8, "RPBE": 1.53}, "deepest_minimum_over_the_solid_metal_eV": {"r²SCAN+rVV10": 2.38}, "top_over_the_solid_metal_eV": {"r²SCAN+rVV10": 4.06}}, "agreement": {"barrier_from_above": "The 4 functionals span 0.10 eV, and agree on the sign.", "binding_energy": "The 4 functionals span 1.01 eV (28% of r²SCAN+rVV10's value), and agree on the sign.", "top_over_the_free_atom": "The 4 functionals span 0.73 eV (38% of r²SCAN+rVV10's value), and agree on the sign."}, "landing_from_above": {"height_A": 4.38, "nearest_neighbours_A": {"Se": [2.74, 2.74, 2.74]}, "guest_hirshfeld_moment_muB": 2.32, "guest_bader_charge_e": 0.98, "largest_move_of_a_sheet_atom_A": 0.16, "cell_moment_muB": {"r²SCAN+rVV10": 4.0, "HSE06+rVV10": 4.0, "rev-vdW-DF2": 2.73, "RPBE": 3.78}, "about_the_moments": "On the finer k-mesh r²SCAN+rVV10 gives the cell 3.56 μB, so these moments, and the splitting of any levels, come partly from the coarser one.", "highest_filled_and_lowest_empty_level_from_the_upper_vacuum_eV": {"r²SCAN+rVV10": [-4.01, -3.89], "HSE06+rVV10": [-4.02, -3.81]}}, "deepest_minimum": {"height_A": 0.63, "nearest_neighbours_A": {"Se": [2.83, 2.87, 2.92, 2.92], "In": [2.83, 2.83, 2.95, 2.95, 3.17]}, "guest_hirshfeld_moment_muB": 0.0, "guest_bader_charge_e": 1.52, "largest_move_of_a_sheet_atom_A": 0.9, "cell_moment_muB": {"r²SCAN+rVV10": 0.0, "HSE06+rVV10": 0.0, "rev-vdW-DF2": 0.0, "RPBE": 0.0}, "highest_filled_and_lowest_empty_level_from_the_upper_vacuum_eV": {"r²SCAN+rVV10": [-5.28, -4.2], "HSE06+rVV10": [-5.44, -4.07]}}, "top_of_the_path": {"height_A": 4.33, "nearest_neighbours_A": {"Se": [2.72, 2.72, 2.73]}, "guest_hirshfeld_moment_muB": 2.24, "guest_bader_charge_e": 1.02, "largest_move_of_a_sheet_atom_A": 0.44, "cell_moment_muB": {"r²SCAN+rVV10": 4.0, "HSE06+rVV10": 2.0, "rev-vdW-DF2": 2.0, "RPBE": 2.0}, "about_the_moments": "On the finer k-mesh r²SCAN+rVV10 gives the cell 3.78 μB, so these moments, and the splitting of any levels, come partly from the coarser one.", "highest_filled_and_lowest_empty_level_from_the_upper_vacuum_eV": {"r²SCAN+rVV10": [-4.05, -3.89], "HSE06+rVV10": [-4.0, -3.63]}, "energy_of_bending_the_sheet_alone_eV": 0.57}, "lower_minimum_with_an_atom_of_the_sheet_out_of_its_place": {"under_the_deepest_that_counts_eV": 0.74, "height_A": 3.21, "from_the_axis_A": 0.87, "nearest_neighbours_A": {"Se": [2.42, 2.75, 2.75], "In": [2.88, 2.88, 3.36]}, "sheet_bonds_opened": ["In–Se from 2.64 to 4.13 Å", "In–Se from 2.64 to 4.13 Å"]}, "path": {"about": "From above to below, in r²SCAN+rVV10, without the finer mesh. Energies count from the landing from above, and the images' include the smearing's entropy.", "steps": [{"minimum_eV": 0.0, "height_A": 4.38, "nearest_neighbours_A": {"Se": [2.74, 2.74, 2.74]}}, {"hop": "climbed", "top_eV": 0.05, "images_height_A": [4.38, 4.33, 4.09, 3.62, 3.61, 3.41, 3.21], "images_eV": [0.0, 0.05, -0.61, -1.69, -1.77, -1.83, -2.29], "images_cell_moment_muB": [4.0, 4.0, 2.0, 0.0, 0.0, 0.0, 0.0]}, {"minimum_eV": -2.29, "height_A": 3.21, "nearest_neighbours_A": {"Se": [2.42, 2.75, 2.75], "In": [2.88, 2.88, 3.36]}}, {"hop": "climbed", "top_eV": -1.02, "images_height_A": [3.21, 3.18, 3.16, 3.19, 2.26, 1.83, 1.39, 1.07, 0.95], "images_eV": [-2.29, -1.79, -1.93, -2.23, -1.32, -1.46, -1.02, -1.42, -1.28], "images_cell_moment_muB": [0.0, 0.0, 0.0, 0.0, 0.0, 0.0, 0.0, 0.0, 2.0], "its_dips_relaxed": [{"minimum_eV": -2.29, "height_A": 3.21, "nearest_neighbours_A": {"Se": [2.42, 2.75, 2.75], "In": [2.88, 2.88, 3.35]}}, {"minimum_eV": -1.52, "height_A": 1.94, "nearest_neighbours_A": {"Se": [2.49, 2.71, 2.78], "In": [2.74, 2.85, 3.09]}}]}, {"minimum_eV": -1.28, "height_A": 0.95, "nearest_neighbours_A": {"In": [2.79, 2.84, 2.84, 3.0, 3.16, 3.16], "Se": [2.88, 2.88, 2.96]}}, {"hop": "climbed", "top_eV": -1.21, "images_height_A": [0.95, 0.99, 0.84, 0.58, 0.55, 0.38], "images_eV": [-1.28, -1.21, -1.34, -1.51, -1.37, -1.54], "images_cell_moment_muB": [2.0, 0.0, 0.0, 0.0, 0.0, 0.0], "its_dips_relaxed": [{"minimum_eV": -1.56, "height_A": 0.63, "nearest_neighbours_A": {"Se": [2.83, 2.87, 2.92, 2.92], "In": [2.83, 2.83, 2.95, 2.95, 3.17]}}]}, {"minimum_eV": -1.54, "height_A": 0.38, "nearest_neighbours_A": {"Se": [2.72, 2.76, 2.86], "In": [2.77, 2.89, 2.92, 3.05, 3.27, 3.27]}}, {"hop": "climbed", "top_eV": -0.63, "images_height_A": [0.38, 0.26, -0.31, 0.0, -0.0], "images_eV": [-1.54, -1.02, -1.2, -0.63, -0.7], "images_cell_moment_muB": [0.0, 0.0, 0.0, 2.0, 0.0], "its_dips_relaxed": [{"minimum_eV": -1.54, "height_A": -0.38, "nearest_neighbours_A": {"Se": [2.73, 2.76, 2.87], "In": [2.77, 2.89, 2.92, 3.05, 3.27, 3.27]}}]}, {"minimum_eV": -0.7, "height_A": -0.0, "nearest_neighbours_A": {"Se": [2.78, 2.78], "In": [2.86, 2.86, 3.02, 3.02, 3.14, 3.15]}}, {"hop": "climbed", "top_eV": "at one of its ends", "images_height_A": [-0.0, -0.28, -0.35, -0.38, -0.38], "images_eV": [-0.7, -1.03, -1.3, -1.45, -1.54], "images_cell_moment_muB": [0.0, 0.0, 0.0, 0.0, 0.0]}, {"minimum_eV": -1.54, "height_A": -0.38, "nearest_neighbours_A": {"Se": [2.72, 2.76, 2.86], "In": [2.77, 2.89, 2.92, 3.05, 3.27, 3.27]}}, {"hop": "a copy of another by symmetry", "top_eV": -1.21, "images_height_A": [-0.38, -0.55, -0.58, -0.84, -0.99, -0.95], "images_eV": [-1.54, -1.37, -1.51, -1.34, -1.21, -1.28], "images_cell_moment_muB": [0.0, 0.0, 0.0, 0.0, 0.0, 2.0], "its_dips_relaxed": [{"minimum_eV": -1.56, "height_A": -0.63, "nearest_neighbours_A": {"Se": [2.83, 2.87, 2.92, 2.92], "In": [2.83, 2.83, 2.95, 2.95, 3.17]}}]}, {"minimum_eV": -1.28, "height_A": -0.95, "nearest_neighbours_A": {"In": [2.79, 2.84, 2.84, 3.0, 3.16, 3.16], "Se": [2.88, 2.88, 2.96]}}, {"hop": "a copy of another by symmetry", "top_eV": -1.02, "images_height_A": [-0.95, -1.07, -1.39, -1.83, -2.26, -3.19, -3.16, -3.18, -3.21], "images_eV": [-1.28, -1.42, -1.02, -1.46, -1.32, -2.23, -1.93, -1.79, -2.29], "images_cell_moment_muB": [2.0, 0.0, 0.0, 0.0, 0.0, 0.0, 0.0, 0.0, 0.0], "its_dips_relaxed": [{"minimum_eV": -2.29, "height_A": -3.21, "nearest_neighbours_A": {"Se": [2.42, 2.75, 2.75], "In": [2.88, 2.88, 3.35]}}, {"minimum_eV": -1.52, "height_A": -1.94, "nearest_neighbours_A": {"Se": [2.49, 2.71, 2.78], "In": [2.74, 2.85, 3.09]}}]}, {"minimum_eV": -2.29, "height_A": -3.21, "nearest_neighbours_A": {"Se": [2.42, 2.75, 2.75], "In": [2.88, 2.88, 3.36]}}, {"hop": "a copy of another by symmetry", "top_eV": 0.05, "images_height_A": [-3.21, -3.41, -3.61, -3.62, -4.09, -4.33, -4.38], "images_eV": [-2.29, -1.83, -1.77, -1.69, -0.61, 0.05, 0.0], "images_cell_moment_muB": [0.0, 0.0, 0.0, 0.0, 2.0, 4.0, 4.0]}, {"minimum_eV": 0.0, "height_A": -4.38, "nearest_neighbours_A": {"Se": [2.74, 2.74, 2.74]}}]}, "structures": {"about": "Cartesian positions in Å, from r²SCAN+rVV10, of the guest and of 24 of the sheet's atoms about its way.", "cell": [[16.03, 0.0, 0.0], [-8.015, 13.882, 0.0], [0.0, 0.0, 19.0]], "empty": ["In 0.00 2.31 1.39", "In 0.00 2.31 -1.39", "Se 2.00 1.16 2.67", "Se 2.00 1.16 -2.67", "Se 0.00 4.63 2.67", "Se 0.00 4.63 -2.67", "In 2.00 -1.16 1.39", "In 2.00 -1.16 -1.39", "Se 4.01 -2.31 2.67", "Se 4.01 -2.31 -2.67", "In 4.01 2.31 1.39", "In 4.01 2.31 -1.39", "Se -4.01 -2.31 2.67", "Se -4.01 -2.31 -2.67", "In -4.01 2.31 1.39", "In -4.01 2.31 -1.39", "Se -2.00 1.16 2.67", "Se -2.00 1.16 -2.67", "In 0.00 -4.63 1.39", "In 0.00 -4.63 -1.39", "In -2.00 -1.16 1.39", "In -2.00 -1.16 -1.39", "Se 0.00 -2.31 2.67", "Se 0.00 -2.31 -2.67"], "landing_from_above": ["Zr 0.00 0.00 4.29", "In 0.00 2.38 1.26", "In 0.00 2.34 -1.55", "Se 1.90 1.10 2.65", "Se 2.04 1.18 -2.76", "Se 0.00 4.61 2.67", "Se 0.00 4.69 -2.73", "In 2.06 -1.19 1.26", "In 2.02 -1.17 -1.55", "Se 3.99 -2.31 2.67", "Se 4.07 -2.35 -2.73", "In 4.04 2.33 1.44", "In 3.99 2.30 -1.38", "Se -3.99 -2.30 2.67", "Se -4.07 -2.35 -2.73", "In -4.04 2.33 1.44", "In -3.99 2.30 -1.38", "Se -1.90 1.10 2.64", "Se -2.04 1.18 -2.76", "In 0.00 -4.67 1.44", "In 0.00 -4.61 -1.38", "In -2.06 -1.19 1.26", "In -2.02 -1.17 -1.55", "Se 0.00 -2.20 2.65", "Se 0.00 -2.36 -2.76"], "deepest_minimum": ["Zr -0.61 0.35 0.59", "In -0.40 3.02 1.49", "In 0.58 2.14 -1.43", "Se 1.70 1.08 2.21", "Se 2.31 1.07 -3.27", "Se 0.00 5.03 3.04", "Se 0.07 4.51 -2.56", "In 2.13 -1.23 0.89", "In 2.09 -1.21 -1.97", "Se 3.89 -2.24 2.48", "Se 4.25 -2.45 -2.87", "In 3.83 2.29 1.15", "In 4.06 2.20 -1.65", "Se -4.35 -2.51 3.04", "Se -3.87 -2.32 -2.56", "In -4.15 2.39 1.76", "In -4.12 2.38 -1.01", "Se -2.09 1.21 2.89", "Se -1.95 1.12 -1.78", "In -0.06 -4.46 1.15", "In 0.12 -4.62 -1.65", "In -2.82 -1.17 1.49", "In -1.56 -1.57 -1.43", "Se -0.08 -2.02 2.21", "Se 0.23 -2.53 -3.27"], "top_of_the_path": ["Zr -0.37 -0.21 4.27", "In 0.06 2.36 1.32", "In 0.07 2.35 -1.50", "Se 1.68 0.97 2.91", "Se 2.07 1.20 -2.76", "Se 0.01 4.64 2.67", "Se 0.01 4.69 -2.71", "In 2.08 -1.13 1.32", "In 2.07 -1.11 -1.50", "Se 4.02 -2.31 2.67", "Se 4.07 -2.33 -2.71", "In 3.90 2.25 1.47", "In 4.06 2.34 -1.38", "Se -3.98 -2.30 2.70", "Se -4.02 -2.32 -2.70", "In -4.12 2.36 1.40", "In -3.99 2.32 -1.40", "Se -2.00 1.14 2.58", "Se -2.00 1.19 -2.70", "In -0.02 -4.75 1.40", "In 0.01 -4.62 -1.40", "In -2.07 -1.19 1.27", "In -1.99 -1.15 -1.51", "Se -0.01 -2.30 2.57", "Se 0.03 -2.33 -2.70"]}, "notes_on_the_results": {"doubts": ["The finer k-mesh moved r²SCAN+rVV10's barrier from 0.05 to -0.05 eV, so it probably depends on the cell's size too. On that mesh the guest leaves a band partly filled, which at this coverage costs an energy that a lone atom wouldn't pay."]}, "run_times": ["relaxation with r²SCAN+rVV10 in our DFT code (4 atoms): 9 s on 8 vCPUs (AMD EPYC).", "starting structures, relaxed by the learned potential PET-MAD-S 1.6 (64 atoms): 29 s on 4 vCPUs (AMD EPYC).", "r²SCAN+rVV10 relaxations in our DFT code, with searches for lower electronic states, 17 runs (64 to 65 atoms): 48 to 855 s each on 16 vCPUs (AMD EPYC, Intel Xeon).", "a search for resting places and paths, by the learned potential PET-MAD-S 1.6 (65 atoms): 695 s on 8 vCPUs (AMD EPYC).", "r²SCAN+rVV10 climbing elastic band in our DFT code, with a search for lower electronic states at its top, 5 runs (65 atoms): 1,024 to 2,826 s each on 16 vCPUs (AMD EPYC, Intel Xeon).", "single points in our DFT code, with searches for lower electronic states, by r²SCAN+rVV10, rev-vdW-DF2, RPBE, 7 runs (1 to 65 atoms): 116 to 2,944 s each on 16 vCPUs (AMD EPYC, AMD EPYC 9755, Intel Xeon, Intel Xeon 6975P-C).", "HSE06+rVV10 single point in our DFT code, started from r²SCAN+rVV10's, with searches for lower electronic states, 3 runs (65 atoms): 39 to 68 s each on one H100.", "single points in our DFT code, with searches for lower electronic states, by r²SCAN+rVV10 (64 atoms): 51 s on 16 vCPUs (AMD EPYC).", "HSE06+rVV10 single point in our DFT code, started from r²SCAN+rVV10's, with searches for lower electronic states, 2 runs (1 to 64 atoms): 15 to 27 s each on one H200.", "r²SCAN+rVV10 single points of the free atom in our DFT code, from 2 starts of its spin, with searches for lower electronic states (1 atoms): 251 s on 8 vCPUs (Intel Xeon).", "rev-vdW-DF2 single points of the free atom in our DFT code, from 2 starts of its spin, with searches for lower electronic states (1 atoms): 97 s on 8 vCPUs (AMD EPYC).", "RPBE single points of the free atom in our DFT code, from 2 starts of its spin, with searches for lower electronic states (1 atoms): 145 s on 8 vCPUs (Intel Xeon).", "HSE06+rVV10 single points of the free atom in our DFT code, from 2 starts of its spin, with searches for lower electronic states (1 atoms): 185 s on 8 vCPUs (AMD EPYC).", "r²SCAN+rVV10 relaxation of the solid metal in our DFT code (2 atoms): 18 s on 8 vCPUs (Intel Xeon)."]}